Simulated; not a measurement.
{"formula": "C2H7CeO8S", "space_group": "P-1", "property": "effective masses", "method": {"name": "r²SCAN+rVV10 without spin–orbit coupling or phonons, as the bare bands' conductivity masses, averaged over each edge's carriers at 300 K", "program": "The DFT code and BoltzTraP2 26.3.1"}, "notes": ["A carrier's mass is the harmonic mean over directions.", "The distance to the next band is the least at one k-point, among the states within 0.1 eV of the edge.", "A density-of-states mass is that of one band with both spins which would hold as many carriers.", "The moments are held in their order, which a real crystal may have lost at 300 K. Another order, even of nearly the same energy, can halve or double a heavy mass.", "Values are capped at 50 mₑ. A heavier mass is only rough, and the interpolation's noise can make it far too light.", "Coordinates of k are in the reciprocal axes of the conventional cell.", "The remaining notes are on the crystal's structure and ground state.", "r²SCAN leaves the 4f electron of trivalent Ce at the Fermi level, which can make an insulator a metal. A partly filled 4f shell has several states in r²SCAN, and a calculation can end in one that is up to 0.1 eV per atom above the lowest.", "r²SCAN+rVV10 can choose the wrong magnetic order, or give one to a crystal that really has none."], "caution": "Some of these results are doubtful; see the notes after them.", "values": {"electron_mass_mₑ": "over 50", "electron_masses_by_direction_mₑ": {"at 3° from b": "over 50", "at 6° from the normal to the bc plane": "over 50", "normal to the ab plane": "over 50"}, "electron_mass_within_layers_mₑ": "over 50", "electron_density_of_states_mass_mₑ": 23, "effective_density_of_conduction_states_at_300_K_per_cm3": 2.8e+21, "conduction_bottom_at": "zone-boundary point k = (0, 0.5, −0.5)", "distance_to_the_next_conduction_band_of_its_spin_eV": 0.0, "distance_to_the_conduction_bottom_of_the_other_spin_eV": 0.78, "hole_mass_mₑ": "over 50", "hole_masses_by_direction_mₑ": {"along b": "over 50", "at 3° from the normal to the ab plane": "over 50", "at 4° from the normal to the bc plane": "over 50"}, "hole_mass_within_layers_mₑ": "over 50", "hole_density_of_states_mass_mₑ": 19, "effective_density_of_valence_states_at_300_K_per_cm3": 2.1e+21, "valence_top_at": "zone-boundary point k = (0, 0, 0.5)", "distance_to_the_next_valence_band_of_its_spin_eV": 0.0, "distance_to_the_valence_top_of_the_other_spin_eV": "over 3"}, "structure": {"cell": {"a": 6.809, "b": 6.959, "c": 8.677, "alpha": 111.6, "beta": 89.48, "gamma": 107.33}, "sites": [["Ce", "2i", 0.1216, 0.3542, 0.1343], ["H", "2i", 0.0724, 0.9805, 0.7046], ["H", "2i", 0.1117, 0.1992, 0.43], ["H", "2i", 0.1803, 0.6927, 0.5103], ["H", "2i", 0.4042, 0.6893, 0.4542], ["H", "2i", 0.437, 0.958, 0.3378], ["H", "2i", 0.4211, 0.0571, 0.8339], ["H", "2i", 0.5001, 0.1769, 0.2633], ["C", "2i", 0.2643, 0.886, 0.1116], ["C", "2i", 0.4566, 0.0021, 0.2292], ["O", "2i", -0.0004, 0.1769, 0.3475], ["O", "2i", 0.1617, 0.5207, 0.7298], ["O", "2i", 0.1762, 0.6847, 0.0767], ["O", "2i", 0.1869, 0.9833, 0.0418], ["O", "2i", 0.2059, 0.2576, 0.8375], ["O", "2i", 0.2561, 0.635, 0.4175], ["O", "2i", 0.3168, 0.2504, 0.5709], ["O", "2i", 0.4966, 0.4553, 0.1739], ["S", "2i", 0.2972, 0.3945, 0.7407]], "relaxed_in": "r²SCAN+rVV10", "starting_structure": "a measured one from the Crystallography Open Database"}, "ground_state": {"method": "r²SCAN+rVV10", "program": "dft", "energy_above_hull_meV_per_atom": 34, "magnetic_order": "ferromagnetic", "kind_of_order_is_decided_in_this_method": false}, "notes_on_the_results": {"notes": ["Electrons, whose edge lies at the zone-boundary point k = (0, 0.5, −0.5): 85 mₑ at 3° from b, 600 at 6° from the normal to the bc plane and 6100 normal to the ab plane, with a harmonic mean of 220. Within the layers the mass runs from 85 mₑ at 3° from b to 600 at 7° from the normal to the bc plane, with a harmonic mean of 150. Their density-of-states mass, that of one band with both spins which would hold as many carriers as all their valleys do, is 23.4 mₑ. At the edge's own wavevector, the next band of its spin lies 0.04 eV higher. Among the states within 0.1 eV of the edge, that vertical distance falls to zero. The other spin's edge lies about 0.78 eV higher.", "Holes, whose edge lies at the zone-boundary point k = (0, 0, 0.5): 67 mₑ along b, 1900 at 3° from the normal to the ab plane and 4100 at 4° from the normal to the bc plane, with a harmonic mean of 190. Within the layers the mass runs from 67 mₑ along b to 4100 at 7° from the normal to the bc plane, with a harmonic mean of 130. Their density-of-states mass, that of one band with both spins which would hold as many carriers as all their valleys do, is 19.4 mₑ. At the edge's own wavevector, the next band of its spin lies 0.04 eV lower. Among the states within 0.1 eV of the edge, that vertical distance falls to zero. The other spin's edge lies about 3.18 eV lower.", "HSE06 puts the conduction bottom at zone-boundary point k = (0.5, −0.5, 0), so the electrons' masses may differ from these.", "The gap of these bands, 1.01 eV, is well under HSE06's, 4.49, so their edges may be other states than the real ones, or have other shapes.", "The conduction band may be cerium's 4f, which r²SCAN misplaces.", "The remaining notes are on the crystal's structure and ground state.", "One compound that might be among its lowest competing phases, Ce₂(SO₄)₃·4H₂O (space group P2_1/c, with 116 atoms in its primitive cell), went uncalculated, so the energy above the hull may be too low.", "The magnetic order is undecided, since the lowest states are too close to rank with confidence.", "The magnetic order is in doubt, since the runs that ranked the orders may have filled the orbitals differently.", "Beside the open 4f shell of trivalent Ce, the gap in r²SCAN+rVV10 usually opens at the 4f levels, and one of this size was typically a third of HSE06's in our tests."], "on_the_method": {"known_error": "We have no test on magnets or on bands as narrow as its electrons' and holes', whose masses depend strongly on the functional, and whose real carriers often hop as small polarons."}}, "run_times": {"this_property": ["r²SCAN+rVV10 single point with band energies, 4 runs (38 atoms, 120 k-points, spin-polarised): from 9.3 min to 13 min (both of those: bands at 320 k-points) on 16 vCPUs (AMD EPYC), summing to 45 min.", "BoltzTraP2, band interpolation and Boltzmann transport (38 atoms, 8 bands, 74 irreducible k-points): 5 s on 4 vCPUs (AMD EPYC).", "Together these used 12 vCPU-hours."]}}